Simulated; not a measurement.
{"formula": "Rb3Mg2MnCl9", "space_group": "P-3m1", "property": "effective masses", "method": {"name": "r²SCAN+U+rVV10 without spin–orbit coupling or phonons, as the bare bands' conductivity masses, averaged over each edge's carriers at 300 K", "program": "The DFT code and BoltzTraP2 26.3.1", "known_error": "We have no test on magnets, whose masses depend strongly on the functional and the U."}, "notes": ["A carrier's mass is the harmonic mean over directions.", "The distance to the next band is the least at one k-point, among the states within 0.1 eV of the edge.", "The masses are averaged over magnetic domains.", "The moments are held in their order, which a real crystal may have lost at 300 K. Another order, even of nearly the same energy, can halve or double a heavy mass.", "These masses can depend strongly on the U, and with the same U two codes differed by a quarter in one of our tests. Real carriers in such a crystal may hop as small polarons, which are left out.", "The remaining notes are on the crystal's structure and ground state.", "In our tests on five chlorides and bromides, the gap in r²SCAN with a U was up to 1.5 eV too narrow.", "r²SCAN+U+rVV10 can choose the wrong magnetic order, or give one to a crystal that really has none."], "values": {"electron_mass_mₑ": 1.0, "electron_masses_by_direction_mₑ": {"in the ab plane": 1.0, "along c": 1.1}, "electron_density_of_states_mass_mₑ": 0.73, "effective_density_of_conduction_states_at_300_K_per_cm3": 1.6e+19, "distance_to_the_next_conduction_band_of_its_spin_eV": 0.02, "hole_mass_mₑ": 2.3, "hole_masses_by_direction_mₑ": {"in the ab plane": 1.7, "along c": 8.8}, "hole_density_of_states_mass_mₑ": 3.8, "effective_density_of_valence_states_at_300_K_per_cm3": 1.9e+20, "distance_to_the_next_valence_band_of_its_spin_eV": 0.06}, "structure": {"cell": {"a": 7.059, "c": 8.645}, "sites": [["Rb", "1a", 0, 0, 0], ["Rb", "2d", "1/3", "2/3", 0.3341], ["Mg", "2d", "1/3", "2/3", 0.8354], ["Mn", "1b", 0, 0, 0.5], ["Cl", "3e", 0.5, 0, 0], ["Cl", "6i", 0.1678, 0.8322, 0.6684]], "relaxed_in": "r²SCAN+U+rVV10 (U = 1.7 eV on Mn)", "starting_structure": "a calculated one from the Alexandria database"}, "ground_state": {"method": "r²SCAN+U+rVV10", "program": "dft", "energy_above_hull_meV_per_atom": 2, "magnetic_order": "antiferromagnetic"}, "notes_on_the_results": {"notes": ["The magnetic cell is twice as large as the crystal's primitive cell. That folds the bands, so the next band can be the same one, brought from another wavevector.", "The remaining notes are on the crystal's structure and ground state.", "The spins lie 7.1 Å or more apart and hardly couple, so they would be paramagnetic at all but the lowest temperatures."]}, "run_times": {"this_property": ["r²SCAN+U+rVV10 single point with band energies, 6 runs (30 atoms, 72 k-points, spin-polarised): from 41 s (bands at 23 k-points) to 6.6 min (bands at 158 k-points) on 16 vCPUs, summing to 14 min.", "BoltzTraP2, band interpolation and Boltzmann transport (30 atoms, 20 bands, 444 irreducible k-points): 14 s on 4 vCPUs (Intel Xeon).", "Together these used 3.7 vCPU-hours."]}}